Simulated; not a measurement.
{"material": "amorphous SiO₂/largely crystalline HfO₂ with an oxide layer of 75% Mg and 25% Ca", "family": "dipole layers between amorphous silica and largely crystalline hafnia", "design": {"dopant": "Mg", "codopant": "Ca", "share": 25}, "added_cations_1e14_per_cm2": {"Ca": 1.81, "Mg": 5.44}, "method": "Learned potentials made this structure. NEP89 quenched the two films, and PET-MAD relaxed them, and then, with every mass set to 25 u, melted the middle of the stack at 5000 K, held it at 3200 K for 4.5 ps, cooled it to 1400 K in 9 ps and then to 100 K, and relaxed it. r²SCAN at 500 eV (PAW, Γ point, dipole correction) then relaxed it for up to 12 steps, towards 0.12 eV/Å. Atoms tagged 0 stayed where the potentials put them, and those tagged 2 moved as one body. The undoped stacks' and crystalline oxides' values were calculated beforehand in the DFT code, with the same PAW files. A threshold shift is the vacuum step of a blank, which is the same stack with a layer of HfO₂, less this stack's.", "check_against_measurements": "This method missed its check: for six elements, differences between mean shifts were 0.32 V off, where 0.25 was allowed and predicting no change gives 0.44. That supports a large change's direction, and not its size. The other quantities are unchecked. No measured shift was compared for Ca.", "limits": "There is no silicon channel, gate metal or fixed charge, and the layer was put at the interface by hand. The potentials have no explicit long-range electrostatics. PET-MAD's energies favour large dipoles more than r²SCAN's do, so it probably exaggerates differences between layers. The slab's free faces can set its gap. The melt's height is fixed by an assumed volume for each oxide, which the added thickness mostly repeats.", "note": "This is one small glass. Its step scatters from glass to glass by 0.6 to 1.2 V, depending on the layer, so only the mean of many is a prediction. A state's shares are as the DFT code divides it among the atoms, and another division would give other shares.", "zero_of_the_shifts": "The blank only adds HfO₂ to HfO₂, which should shift nothing, yet its vacuum step lies 0.26 ± 0.05 V from that of the stack with no layer, for an unknown cause. So the zero of these shifts is unsure by about that much, and those from the blank were mostly more negative than the measured ones.", "threshold_shift_of_all_cells_V": {"mean": -0.391, "standard_error": 0.074, "cells": 128, "mean_from_the_stack_with_no_layer": -0.126}, "r2SCAN": {"vacuum_step_hafnia_less_silica_eV": -2.004, "slab_gap_eV": 3.833, "highest_filled_state_shares": {"O": 0.94, "Si": 0.04, "Hf": 0.0, "Mg": 0.02, "Ca": 0.0}, "lowest_empty_state_shares": {"O": 0.39, "Si": 0.0, "Hf": 0.6, "Mg": 0.0, "Ca": 0.0}, "threshold_shift_V": 0.344, "largest_force_left_eV_per_angstrom": 0.071, "dopants": {"Ca": {"effective_coordination_number": 5.81, "oxygen_bond_angstrom": 2.431, "share_of_its_oxygens_on_Si": 0.6, "share_of_its_oxygens_on_Hf": 0.6}, "Mg": {"effective_coordination_number": 3.94, "oxygen_bond_angstrom": 2.008, "share_of_its_oxygens_on_Si": 0.8, "share_of_its_oxygens_on_Hf": 0.25}}, "Si_O_Si_bridges": 39, "oxygens_on_one_Si": 18, "O_O_bonds": 0}, "structure_from_the_learned_potentials": {"cell_angstrom": [10.5, 10.5, 28.0], "elements": "O O O O O O Si O O O O Si O Si O O O O O O Si Si O O O Si O O Si Si O O Si O O O Si Si O O O Si O Si O Si O O O O O Si Si Si O O Si Si O Si O Si O Si O O O Si O O O Si O Hf Hf O O Hf O Hf Hf O O Hf O O Hf O O O O O Hf Hf Hf O O O O O O Hf O Hf O O O Hf O Hf O Hf Hf Hf O O Hf O O O O O O Hf O O O O O O O O Hf O O O Hf Hf O O Hf Hf O O Mg Mg O Mg O Ca Mg Mg O O O Mg Ca O O O", "tags": "0111001010010010101010111001010000101100101101000110011100100100110111011222112211222222211111112221222212221112211111212111122211211221212221111111111111111111", "positions_angstrom": [[5.513, 0.102, 5.399], [9.692, 0.688, 9.668], [7.82, 9.872, 11.799], [6.24, 6.974, 10.128], [1.048, 9.253, 6.162], [4.401, 6.578, 8.287], [4.31, 3.787, 9.52], [0.268, 1.223, 5.357], [3.154, 4.378, 14.837], [9.171, 1.807, 7.344], [7.974, 6.078, 5.229], [4.637, 4.016, 14.219], [6.774, 4.021, 6.208], [9.333, 6.546, 7.971], [7.318, 1.809, 11.782], [2.059, 8.61, 8.476], [7.893, 7.179, 11.871], [5.366, 3.629, 8.289], [9.023, 6.566, 9.572], [2.837, 3.448, 8.849], [5.127, 7.671, 9.202], [8.251, 4.642, 6.008], [3.958, 5.216, 10.374], [0.068, 0.647, 12.464], [0.766, 2.7, 15.515], [6.03, 10.327, 8.413], [4.247, 4.987, 6.245], [6.289, 0.185, 9.932], [10.263, 1.562, 8.496], [2.354, 8.358, 10.027], [8.074, 7.434, 7.416], [4.642, 2.486, 5.99], [9.298, 1.867, 5.724], [9.106, 3.44, 5.286], [2.53, 0.555, 13.033], [2.879, 0.58, 5.898], [6.518, 0.418, 11.529], [8.11, 8.535, 12.674], [4.71, 0.629, 7.872], [7.489, 8.835, 5.302], [9.855, 8.456, 15.61], [4.408, 0.924, 6.282], [1.748, 6.863, 10.271], [9.921, 7.423, 14.381], [7.22, 0.104, 7.359], [2.486, 5.645, 11.057], [5.75, 8.758, 8.176], [9.016, 5.047, 7.397], [2.831, 7.26, 6.342], [2.033, 1.7, 10.797], [1.76, 9.519, 10.981], [1.318, 0.357, 6.278], [1.547, 7.996, 7.068], [1.659, 3.077, 9.929], [2.908, 6.249, 12.46], [1.582, 4.293, 11.03], [7.268, 7.373, 5.983], [4.265, 6.544, 6.665], [5.201, 0.188, 12.36], [5.257, 3.793, 6.677], [1.049, 0.831, 7.815], [5.741, 8.187, 14.706], [5.643, 7.14, 6.023], [7.098, 10.354, 5.747], [4.798, 2.841, 10.715], [4.001, 8.253, 10.254], [0.276, 7.023, 7.351], [1.502, 0.433, 11.792], [7.482, 4.222, 17.36], [0.288, 2.983, 9.132], [8.124, 0.929, 5.085], [7.72, 6.268, 10.54], [2.133, 9.99, 19.079], [0.538, 1.819, 22.484], [0.539, 7.074, 22.482], [5.791, 2.972, 22.906], [7.643, 9.415, 17.34], [5.526, 3.32, 17.369], [9.292, 8.224, 22.907], [9.289, 9.659, 21.378], [0.481, 5.855, 18.786], [9.284, 7.074, 19.171], [2.283, 8.222, 22.908], [7.538, 7.075, 22.487], [7.538, 0.57, 20.898], [4.038, 0.57, 20.895], [2.288, 4.408, 21.385], [5.789, 8.223, 22.915], [9.289, 5.781, 22.856], [2.368, 9.125, 15.34], [3.792, 7.767, 17.842], [0.692, 4.854, 16.979], [9.417, 8.424, 17.583], [7.531, 5.396, 15.569], [7.541, 0.43, 18.758], [9.45, 4.452, 19.079], [7.542, 3.296, 21.091], [4.038, 5.821, 20.9], [0.542, 5.812, 20.903], [5.866, 9.733, 19.191], [0.54, 3.287, 21.093], [4.038, 7.072, 22.487], [5.786, 0.532, 22.852], [2.287, 9.657, 21.377], [5.727, 4.497, 19.215], [0.538, 8.536, 21.084], [2.291, 5.779, 22.857], [5.79, 4.412, 21.381], [0.805, 6.582, 14.323], [2.172, 8.932, 17.312], [6.097, 7.024, 15.797], [5.788, 9.66, 21.383], [9.292, 4.41, 21.384], [7.708, 5.735, 18.777], [0.434, 10.141, 17.111], [1.175, 2.483, 18.085], [0.511, 0.747, 18.793], [3.931, 2.121, 16.536], [2.286, 2.969, 22.913], [4.608, 2.54, 13.585], [4.039, 3.295, 21.096], [2.295, 5.199, 19.315], [0.891, 7.535, 17.753], [4.158, 5.941, 18.826], [3.879, 4.61, 17.415], [9.287, 0.529, 22.851], [4.039, 8.543, 21.098], [0.538, 0.563, 20.899], [6.349, 1.655, 17.877], [9.146, 1.652, 18.105], [7.537, 5.822, 20.903], [9.377, 9.846, 19.249], [5.762, 8.565, 17.578], [9.289, 2.971, 22.91], [5.787, 5.781, 22.855], [5.805, 4.066, 15.452], [7.539, 1.826, 22.48], [9.757, 3.321, 17.157], [7.538, 8.544, 21.096], [2.287, 0.527, 22.849], [4.037, 1.822, 22.481], [2.398, 3.356, 16.558], [8.734, 6.334, 14.297], [9.039, 4.0, 15.393], [0.331, 4.692, 14.827], [3.909, 1.661, 11.979], [8.373, 6.584, 17.003], [9.058, 0.977, 11.368], [7.445, 4.763, 10.85], [4.179, 0.525, 14.61], [2.633, 7.404, 14.061], [6.351, 3.532, 11.814], [5.45, 4.916, 13.107], [6.067, 6.926, 18.669], [5.272, 9.385, 15.737], [4.862, 6.505, 12.145], [0.557, 0.086, 14.734], [9.671, 8.51, 13.15], [7.083, 8.643, 13.917], [4.59, 7.776, 13.675]]}, "structure_after_r2SCAN": {"cell_angstrom": [10.5, 10.5, 28.0], "elements": "O O O O O O Si O O O O Si O Si O O O O O O Si Si O O O Si O O Si Si O O Si O O O Si Si O O O Si O Si O Si O O O O O Si Si Si O O Si Si O Si O Si O Si O O O Si O O O Si O Hf Hf O O Hf O Hf Hf O O Hf O O Hf O O O O O Hf Hf Hf O O O O O O Hf O Hf O O O Hf O Hf O Hf Hf Hf O O Hf O O O O O O Hf O O O O O O O O Hf O O O Hf Hf O O Hf Hf O O Mg Mg O Mg O Ca Mg Mg O O O Mg Ca O O O", "tags": "0111001010010010101010111001010000101100101101000110011100100100110111011222112211222222211111112221222212221112211111212111122211211221212221111111111111111111", "positions_angstrom": [[5.513, 0.102, 5.399], [9.71, 0.669, 9.664], [8.092, 9.666, 11.72], [6.295, 6.976, 10.117], [1.048, 9.253, 6.162], [4.401, 6.578, 8.287], [4.338, 3.696, 9.519], [0.268, 1.223, 5.357], [3.656, 4.098, 14.896], [9.171, 1.807, 7.344], [7.974, 6.078, 5.229], [5.14, 3.717, 14.225], [6.774, 4.021, 6.208], [9.333, 6.546, 7.971], [7.524, 1.622, 11.776], [2.059, 8.61, 8.476], [7.908, 6.998, 11.908], [5.366, 3.629, 8.289], [9.075, 6.59, 9.574], [2.837, 3.448, 8.849], [5.16, 7.661, 9.193], [8.251, 4.642, 6.008], [4.111, 5.129, 10.345], [0.296, 0.571, 12.586], [1.466, 2.26, 15.615], [6.03, 10.327, 8.413], [4.247, 4.987, 6.245], [6.385, 0.121, 9.926], [10.263, 1.562, 8.496], [2.426, 8.342, 10.013], [8.074, 7.434, 7.416], [4.642, 2.486, 5.99], [9.298, 1.867, 5.724], [9.106, 3.44, 5.286], [2.81, 0.405, 12.996], [2.879, 0.58, 5.898], [6.777, 0.208, 11.496], [8.434, 8.337, 12.617], [4.71, 0.629, 7.872], [7.489, 8.835, 5.302], [10.417, 8.24, 15.434], [4.408, 0.924, 6.282], [1.901, 6.832, 10.338], [10.402, 7.196, 14.197], [7.22, 0.104, 7.359], [2.696, 5.615, 11.072], [5.75, 8.758, 8.176], [9.016, 5.047, 7.397], [2.831, 7.26, 6.342], [2.108, 1.688, 10.842], [1.832, 9.497, 10.966], [1.318, 0.357, 6.278], [1.547, 7.996, 7.068], [1.706, 3.062, 9.978], [3.292, 6.195, 12.426], [1.734, 4.287, 11.087], [7.268, 7.373, 5.983], [4.265, 6.544, 6.665], [5.492, -0.07, 12.369], [5.257, 3.793, 6.677], [1.049, 0.831, 7.815], [6.314, 7.89, 14.749], [5.643, 7.14, 6.023], [7.098, 10.354, 5.747], [4.869, 2.711, 10.675], [4.062, 8.309, 10.212], [0.276, 7.023, 7.351], [1.69, 0.387, 11.82], [8.258, 3.854, 17.25], [0.313, 2.956, 9.208], [8.124, 0.929, 5.085], [7.762, 6.222, 10.479], [2.928, 9.632, 19.0], [1.368, 1.441, 22.43], [1.368, 6.696, 22.428], [6.621, 2.594, 22.851], [8.395, 9.067, 17.305], [6.311, 2.957, 17.289], [10.122, 7.845, 22.852], [10.119, 9.281, 21.324], [1.288, 5.52, 18.728], [10.085, 6.722, 19.074], [3.113, 7.843, 22.854], [8.368, 6.697, 22.433], [8.368, 0.192, 20.843], [4.867, 0.191, 20.841], [3.118, 4.03, 21.331], [6.618, 7.845, 22.86], [10.118, 5.403, 22.801], [3.027, 8.914, 15.278], [4.542, 7.382, 17.856], [1.504, 4.496, 16.957], [10.188, 8.081, 17.46], [8.254, 5.077, 15.482], [8.342, 0.079, 18.704], [10.255, 4.105, 19.012], [8.372, 2.918, 21.036], [4.868, 5.443, 20.846], [1.371, 5.434, 20.848], [6.677, 9.376, 19.18], [1.37, 2.908, 21.039], [4.868, 6.694, 22.432], [6.615, 0.154, 22.798], [3.117, 9.278, 21.323], [6.552, 4.127, 19.153], [1.368, 8.158, 21.03], [3.121, 5.401, 22.802], [6.62, 4.034, 21.327], [1.312, 6.391, 14.224], [2.967, 8.587, 17.25], [6.804, 6.724, 15.779], [6.618, 9.282, 21.329], [10.122, 4.032, 21.33], [8.512, 5.369, 18.699], [1.18, 9.742, 17.08], [1.974, 2.13, 18.156], [1.281, 0.366, 18.749], [4.694, 1.76, 16.499], [3.116, 2.59, 22.859], [5.006, 2.239, 13.618], [4.868, 2.916, 21.042], [3.1, 4.835, 19.267], [1.668, 7.171, 17.602], [4.969, 5.563, 18.784], [4.663, 4.211, 17.397], [10.117, 0.151, 22.796], [4.869, 8.165, 21.043], [1.368, 0.184, 20.845], [7.127, 1.321, 17.89], [9.936, 1.284, 17.991], [8.367, 5.444, 20.848], [10.17, 9.48, 19.199], [6.519, 8.214, 17.581], [10.118, 2.593, 22.856], [6.616, 5.403, 22.801], [6.443, 3.766, 15.346], [8.368, 1.448, 22.426], [10.52, 2.99, 17.058], [8.367, 8.165, 21.042], [3.117, 0.149, 22.795], [4.867, 1.444, 22.427], [3.142, 2.952, 16.656], [9.188, 6.133, 14.141], [9.91, 3.854, 15.313], [1.319, 4.468, 14.827], [4.196, 1.471, 12.005], [9.128, 6.243, 16.915], [9.301, 0.848, 11.443], [7.448, 4.707, 10.677], [4.699, 0.155, 14.542], [3.14, 7.301, 14.015], [6.556, 3.334, 11.626], [5.768, 4.618, 13.031], [6.869, 6.56, 18.622], [5.817, 9.048, 15.827], [5.27, 6.258, 12.137], [1.149, -0.072, 14.772], [10.034, 8.202, 12.918], [7.584, 8.547, 13.976], [5.146, 7.474, 13.74]]}, "run_times": ["melt and quench of 2 cells with the learned potential PET-MAD, 64 runs (160 atoms): 2,763 to 6,867 s each on 4 vCPUs (AMD EPYC).", "r²SCAN relaxation, 128 runs (160 atoms): 96 to 1,149 s each on 16 vCPUs (AMD EPYC, Intel Xeon).", "HSE06 single point, 4 runs (160 atoms): 396 to 776 s each on 16 vCPUs (AMD EPYC, Intel Xeon)."]}